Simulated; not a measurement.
{"material": "amorphous Ge₀.₈Mg₀.₂O₁.₈ on GaN", "family": "amorphous insulators on GaN and silicon carbide", "design": {"channel": "GaN", "host": "Ge", "guest": "Mg", "share": 0.2, "nitrogen": 0}, "what": "one periodic stack of amorphous Ge₀.₈Mg₀.₂O₁.₈ and GaN(0001), with two interfaces", "formula": "Ga120Mg9Ge36H18N120O90", "method": "Quenched from the melt with the learned potential PET-MAD, and partly relaxed in r²SCAN with the channel's inner planes held. The barriers use this stack's line-up, HSE06 edges for the channel, and dielectric-dependent PBE0 edges for the vibrating glass. The channel is two mirrored halves, whose backs are capped with hydrogen and face each other across a gap.", "check_against_measurements": {"summary": "Barriers for holes were compared with 18 photoemission values from three groups, mostly of simple oxides on GaN. A change of insulator within one group's values was 0.63 eV off, against 1.03 eV for predicting no change, but among the metal oxides alone it was hardly better than predicting no change. Barriers for electrons failed the same check (1.6 eV off, no better than no change), and oxynitrides, the interface's own dipole and the other properties are unchecked.", "properties": {"barrier for holes": {"bar": "missed, with an error in a change of 0.63 eV, where 0.5 was allowed and predicting no change gives 1.03", "least_change_taken_as_resolved": "0.65 eV"}}, "failed": {"barrier for electrons": "an error in a change of 1.63 eV, against a bar of 0.50 and 1.60 for predicting no change"}}, "known_limit": "Against 12 measured cases on GaN and SiC, ten of this method's conduction edges were within about 0.8 eV, as often high as low. MgO's was about 3 eV too low, and that of an oxide of Al and Ti 1.5 eV too high. So a change in the barrier for electrons between insulators was no better than predicting none.", "caveats": ["By our own rule, a cell is partly crystallised if its cations' strongest Bragg peak is over half a perfect crystal's. Glassy ones have 0.15 to 0.4 of it, and some lie between.", "The hybrid's gaps of these glasses can miss those of real films by about 2 eV either way. Silica's is 9.9 eV against a measured 8.9 (Afanas'ev and Stesmans, 2000), and MgO's barriers on GaN are 2.3 eV for holes and 0.1 for electrons, against a measured 1.2 and 2.8 (Supardan and colleagues, 2019)."], "quench_ps": 13.8, "partly_crystallised": false, "strongest_bragg_peak_of_the_cations": 0.277, "barriers_ev": {"electrons": 1.104, "holes": 1.828}, "r2scan_gap_at_one_k_point_ev": 2.331, "largest_force_left_ev_angstrom": 0.1, "structure_from_learned_potential": {"lattice_angstrom": [[9.567, 5.524, 0.0], [-9.567, 5.524, 0.0], [0.0, 0.0, 50.442]], "sites_fractional": [["Ga", 0.0043, 0.5017, 0.5567], ["Ga", 0.1722, 0.837, 0.5548], ["Ga", 0.0074, 0.0046, 0.5546], ["Ga", 0.1626, 0.3349, 0.5568], ["Ga", 0.3427, 0.6681, 0.5574], ["Ga", 0.3385, 0.1702, 0.5518], ["Ga", 0.497, 0.4963, 0.5573], ["Ga", 0.6748, 0.8349, 0.5585], ["Ga", 0.5121, 0.0026, 0.5577], ["Ga", 0.6707, 0.3421, 0.5547], ["Ga", 0.8373, 0.6632, 0.5573], ["Ga", 0.8345, 0.1712, 0.5545], ["N", 0.1731, 0.6695, 0.5446], ["N", 0.3423, 0.0012, 0.5435], ["N", 0.1691, 0.1709, 0.5431], ["N", 0.3318, 0.4974, 0.5435], ["N", 0.5101, 0.8362, 0.544], ["N", 0.5017, 0.3361, 0.5415], ["N", 0.6687, 0.6645, 0.5455], ["N", 0.8384, 0.0033, 0.5441], ["N", 0.6675, 0.1722, 0.5432], ["N", 0.8419, 0.5046, 0.5429], ["N", 0.0029, 0.8352, 0.5431], ["N", 0.0007, 0.3366, 0.5425], ["Ga", 0.1678, 0.6663, 0.5053], ["Ga", 0.3352, 0.9994, 0.5046], ["Ga", 0.1663, 0.1679, 0.5042], ["Ga", 0.3332, 0.4996, 0.5052], ["Ga", 0.5014, 0.8334, 0.5054], ["Ga", 0.5008, 0.3349, 0.5038], ["Ga", 0.6666, 0.6662, 0.5059], ["Ga", 0.8331, 0.9997, 0.5049], ["Ga", 0.6659, 0.1671, 0.5047], ["Ga", 0.835, 0.5011, 0.5046], ["Ga", 0.9999, 0.833, 0.5046], ["Ga", 0.0005, 0.3343, 0.5044], ["N", 0.0, 0.5, 0.4921], ["N", 0.1667, 0.8333, 0.4921], ["N", 0.0, 0.0, 0.4921], ["N", 0.1667, 0.3333, 0.4921], ["N", 0.3333, 0.6667, 0.4921], ["N", 0.3333, 0.1667, 0.4921], ["N", 0.5, 0.5, 0.4921], ["N", 0.6667, 0.8333, 0.4921], ["N", 0.5, 0.0, 0.4921], ["N", 0.6667, 0.3333, 0.4921], ["N", 0.8333, 0.6667, 0.4921], ["N", 0.8333, 0.1667, 0.4921], ["Ga", 0.0, 0.5, 0.4533], ["Ga", 0.1667, 0.8333, 0.4533], ["Ga", 0.0, 0.0, 0.4533], ["Ga", 0.1667, 0.3333, 0.4533], ["Ga", 0.3333, 0.6667, 0.4533], ["Ga", 0.3333, 0.1667, 0.4533], ["Ga", 0.5, 0.5, 0.4533], ["Ga", 0.6667, 0.8333, 0.4533], ["Ga", 0.5, 0.0, 0.4533], ["Ga", 0.6667, 0.3333, 0.4533], ["Ga", 0.8333, 0.6667, 0.4533], ["Ga", 0.8333, 0.1667, 0.4533], ["N", 0.1667, 0.6667, 0.4406], ["N", 0.3333, 1.0, 0.4406], ["N", 0.1667, 0.1667, 0.4406], ["N", 0.3333, 0.5, 0.4406], ["N", 0.5, 0.8333, 0.4406], ["N", 0.5, 0.3333, 0.4406], ["N", 0.6667, 0.6667, 0.4406], ["N", 0.8333, 1.0, 0.4406], ["N", 0.6667, 0.1667, 0.4406], ["N", 0.8333, 0.5, 0.4406], ["N", 0.0, 0.8333, 0.4406], ["N", 1.0, 0.3333, 0.4406], ["Ga", 0.1667, 0.6667, 0.4018], ["Ga", 0.3333, 1.0, 0.4018], ["Ga", 0.1667, 0.1667, 0.4018], ["Ga", 0.3333, 0.5, 0.4018], ["Ga", 0.5, 0.8333, 0.4018], ["Ga", 0.5, 0.3333, 0.4018], ["Ga", 0.6667, 0.6667, 0.4018], ["Ga", 0.8333, 1.0, 0.4018], ["Ga", 0.6667, 0.1667, 0.4018], ["Ga", 0.8333, 0.5, 0.4018], ["Ga", 0.0, 0.8333, 0.4018], ["Ga", 1.0, 0.3333, 0.4018], ["N", 0.0, 0.5, 0.3891], ["N", 0.1667, 0.8333, 0.3891], ["N", 0.0, 0.0, 0.3891], ["N", 0.1667, 0.3333, 0.3891], ["N", 0.3333, 0.6667, 0.3891], ["N", 0.3333, 0.1667, 0.3891], ["N", 0.5, 0.5, 0.3891], ["N", 0.6667, 0.8333, 0.3891], ["N", 0.5, 0.0, 0.3891], ["N", 0.6667, 0.3333, 0.3891], ["N", 0.8333, 0.6667, 0.3891], ["N", 0.8333, 0.1667, 0.3891], ["Ga", 0.0, 0.5, 0.3503], ["Ga", 0.1667, 0.8333, 0.3503], ["Ga", 0.0, 0.0, 0.3503], ["Ga", 0.1667, 0.3333, 0.3503], ["Ga", 0.3333, 0.6667, 0.3503], ["Ga", 0.3333, 0.1667, 0.3503], ["Ga", 0.5, 0.5, 0.3503], ["Ga", 0.6667, 0.8333, 0.3503], ["Ga", 0.5, 0.0, 0.3503], ["Ga", 0.6667, 0.3333, 0.3503], ["Ga", 0.8333, 0.6667, 0.3503], ["Ga", 0.8333, 0.1667, 0.3503], ["N", 0.1667, 0.6667, 0.3376], ["N", 0.3333, 1.0, 0.3376], ["N", 0.1667, 0.1667, 0.3376], ["N", 0.3333, 0.5, 0.3376], ["N", 0.5, 0.8333, 0.3376], ["N", 0.5, 0.3333, 0.3376], ["N", 0.6667, 0.6667, 0.3376], ["N", 0.8333, 1.0, 0.3376], ["N", 0.6667, 0.1667, 0.3376], ["N", 0.8333, 0.5, 0.3376], ["N", 0.0, 0.8333, 0.3376], ["N", 1.0, 0.3333, 0.3376], ["H", 0.3333, 1.0, 0.3174], ["H", 0.1667, 0.1667, 0.3174], ["H", 0.3333, 0.5, 0.3174], ["H", 0.5, 0.8333, 0.3174], ["H", 0.6667, 0.6667, 0.3174], ["H", 0.6667, 0.1667, 0.3174], ["H", 0.8333, 0.5, 0.3174], ["H", 0.0, 0.8333, 0.3174], ["H", 1.0, 0.3333, 0.3174], ["Ga", 0.0009, 0.4988, 0.0022], ["Ga", 0.1657, 0.8321, 0.0012], ["Ga", 0.9969, 0.9912, 0.9976], ["Ga", 0.1676, 0.3355, 0.0005], ["Ga", 0.3357, 0.6678, 0.0004], ["Ga", 0.3376, 0.1689, 0.9991], ["Ga", 0.4993, 0.5021, 0.0008], ["Ga", 0.6675, 0.8396, 0.9978], ["Ga", 0.4969, 0.9995, 0.0], ["Ga", 0.6701, 0.3355, 0.0012], ["Ga", 0.8339, 0.6667, 0.0019], ["Ga", 0.8335, 0.167, 0.0009], ["N", 0.1668, 0.6657, 0.013], ["N", 0.3328, 0.0013, 0.0126], ["N", 0.1663, 0.1639, 0.0104], ["N", 0.3338, 0.501, 0.0135], ["N", 0.5009, 0.8356, 0.0129], ["N", 0.5023, 0.3347, 0.013], ["N", 0.6675, 0.6719, 0.0116], ["N", 0.8365, 0.0008, 0.0121], ["N", 0.6644, 0.167, 0.013], ["N", 0.8345, 0.4994, 0.0138], ["N", 0.0001, 0.8316, 0.014], ["N", 0.9994, 0.3321, 0.0136], ["Ga", 0.1672, 0.6669, 0.0517], ["Ga", 0.3339, 0.0006, 0.0513], ["Ga", 0.1662, 0.1654, 0.0503], ["Ga", 0.3334, 0.5003, 0.0517], ["Ga", 0.5007, 0.8338, 0.0512], ["Ga", 0.5, 0.3332, 0.0515], ["Ga", 0.6666, 0.6682, 0.0509], ["Ga", 0.8339, 0.9994, 0.0508], ["Ga", 0.6662, 0.1665, 0.0515], ["Ga", 0.8333, 0.4998, 0.0521], ["Ga", 0.0004, 0.8339, 0.0518], ["Ga", 0.9998, 0.3327, 0.0519], ["N", 0.0, 0.5, 0.0642], ["N", 0.1667, 0.8333, 0.0642], ["N", 0.0, 0.0, 0.0642], ["N", 0.1667, 0.3333, 0.0642], ["N", 0.3333, 0.6667, 0.0642], ["N", 0.3333, 0.1667, 0.0642], ["N", 0.5, 0.5, 0.0642], ["N", 0.6667, 0.8333, 0.0642], ["N", 0.5, 0.0, 0.0642], ["N", 0.6667, 0.3333, 0.0642], ["N", 0.8333, 0.6667, 0.0642], ["N", 0.8333, 0.1667, 0.0642], ["Ga", 0.0, 0.5, 0.103], ["Ga", 0.1667, 0.8333, 0.103], ["Ga", 0.0, 0.0, 0.103], ["Ga", 0.1667, 0.3333, 0.103], ["Ga", 0.3333, 0.6667, 0.103], ["Ga", 0.3333, 0.1667, 0.103], ["Ga", 0.5, 0.5, 0.103], ["Ga", 0.6667, 0.8333, 0.103], ["Ga", 0.5, 0.0, 0.103], ["Ga", 0.6667, 0.3333, 0.103], ["Ga", 0.8333, 0.6667, 0.103], ["Ga", 0.8333, 0.1667, 0.103], ["N", 0.1667, 0.6667, 0.1157], ["N", 0.3333, 1.0, 0.1157], ["N", 0.1667, 0.1667, 0.1157], ["N", 0.3333, 0.5, 0.1157], ["N", 0.5, 0.8333, 0.1157], ["N", 0.5, 0.3333, 0.1157], ["N", 0.6667, 0.6667, 0.1157], ["N", 0.8333, 1.0, 0.1157], ["N", 0.6667, 0.1667, 0.1157], ["N", 0.8333, 0.5, 0.1157], ["N", 0.0, 0.8333, 0.1157], ["N", 1.0, 0.3333, 0.1157], ["Ga", 0.1667, 0.6667, 0.1545], ["Ga", 0.3333, 1.0, 0.1545], ["Ga", 0.1667, 0.1667, 0.1545], ["Ga", 0.3333, 0.5, 0.1545], ["Ga", 0.5, 0.8333, 0.1545], ["Ga", 0.5, 0.3333, 0.1545], ["Ga", 0.6667, 0.6667, 0.1545], ["Ga", 0.8333, 1.0, 0.1545], ["Ga", 0.6667, 0.1667, 0.1545], ["Ga", 0.8333, 0.5, 0.1545], ["Ga", 0.0, 0.8333, 0.1545], ["Ga", 1.0, 0.3333, 0.1545], ["N", 0.0, 0.5, 0.1672], ["N", 0.1667, 0.8333, 0.1672], ["N", 0.0, 0.0, 0.1672], ["N", 0.1667, 0.3333, 0.1672], ["N", 0.3333, 0.6667, 0.1672], ["N", 0.3333, 0.1667, 0.1672], ["N", 0.5, 0.5, 0.1672], ["N", 0.6667, 0.8333, 0.1672], ["N", 0.5, 0.0, 0.1672], ["N", 0.6667, 0.3333, 0.1672], ["N", 0.8333, 0.6667, 0.1672], ["N", 0.8333, 0.1667, 0.1672], ["Ga", 0.0, 0.5, 0.206], ["Ga", 0.1667, 0.8333, 0.206], ["Ga", 0.0, 0.0, 0.206], ["Ga", 0.1667, 0.3333, 0.206], ["Ga", 0.3333, 0.6667, 0.206], ["Ga", 0.3333, 0.1667, 0.206], ["Ga", 0.5, 0.5, 0.206], ["Ga", 0.6667, 0.8333, 0.206], ["Ga", 0.5, 0.0, 0.206], ["Ga", 0.6667, 0.3333, 0.206], ["Ga", 0.8333, 0.6667, 0.206], ["Ga", 0.8333, 0.1667, 0.206], ["N", 0.1667, 0.6667, 0.2186], ["N", 0.3333, 1.0, 0.2186], ["N", 0.1667, 0.1667, 0.2186], ["N", 0.3333, 0.5, 0.2186], ["N", 0.5, 0.8333, 0.2186], ["N", 0.5, 0.3333, 0.2186], ["N", 0.6667, 0.6667, 0.2186], ["N", 0.8333, 1.0, 0.2186], ["N", 0.6667, 0.1667, 0.2186], ["N", 0.8333, 0.5, 0.2186], ["N", 0.0, 0.8333, 0.2186], ["N", 1.0, 0.3333, 0.2186], ["H", 0.3333, 1.0, 0.2389], ["H", 0.1667, 0.1667, 0.2389], ["H", 0.3333, 0.5, 0.2389], ["H", 0.5, 0.8333, 0.2389], ["H", 0.6667, 0.6667, 0.2389], ["H", 0.6667, 0.1667, 0.2389], ["H", 0.8333, 0.5, 0.2389], ["H", 0.0, 0.8333, 0.2389], ["H", 1.0, 0.3333, 0.2389], ["O", 0.8366, 0.2717, 0.6339], ["O", 0.6474, 0.2628, 0.8821], ["Ge", 0.6641, 0.0242, 0.9517], ["Ge", 0.399, 0.4633, 0.7243], ["O", 0.2028, 0.8075, 0.8278], ["O", 0.9366, 0.4936, 0.7081], ["O", 0.825, 0.6376, 0.6803], ["O", 0.8899, 0.6988, 0.5934], ["Ge", 0.3967, 0.1795, 0.6552], ["O", 0.9646, 0.664, 0.9247], ["O", 0.6129, 0.4618, 0.8651], ["Mg", 0.0991, 0.6551, 0.8984], ["O", 0.2956, 0.8152, 0.9174], ["O", 0.0386, 0.9993, 0.5939], ["O", 0.6652, 0.4108, 0.5874], ["O", 0.1043, 0.7841, 0.698], ["O", 0.0643, 0.0995, 0.8887], ["O", 0.4728, 0.5344, 0.7538], ["O", 0.9643, 0.5759, 0.8638], ["O", 0.9356, 0.822, 0.7363], ["Ge", 0.0793, 0.6394, 0.8372], ["O", 0.6823, 0.3785, 0.9628], ["Ge", 0.581, 0.0615, 0.6747], ["O", 0.8457, 0.391, 0.9194], ["Ge", 0.3438, 0.1443, 0.7156], ["O", 0.1313, 0.7426, 0.7553], ["O", 0.5501, 0.2, 0.6697], ["O", 0.379, 0.664, 0.5919], ["O", 0.6603, 0.0644, 0.9175], ["O", 0.2559, 0.7487, 0.631], ["O", 0.3284, 0.6738, 0.965], ["O", 0.8089, 0.1717, 0.9651], ["Mg", 0.0596, 0.6826, 0.6147], ["Ge", 0.5318, 0.1253, 0.7558], ["O", 0.1595, 0.5377, 0.9222], ["O", 0.1681, 0.8457, 0.965], ["O", 0.4606, 0.7065, 0.9099], ["O", 0.4094, 0.5473, 0.8466], ["O", 0.1836, 0.2626, 0.7727], ["O", 0.371, 0.0914, 0.822], ["O", 0.9584, 0.2559, 0.7292], ["O", 0.5603, 0.9929, 0.5929], ["O", 0.2436, 0.9966, 0.7351], ["O", 0.2166, 0.4108, 0.7224], ["Ge", 0.5044, 0.6355, 0.67], ["Ge", 0.1123, 0.5426, 0.7909], ["O", 0.4329, 0.9631, 0.7714], ["O", 0.3363, 0.1699, 0.5892], ["Ge", 0.1975, 0.6033, 0.6513], ["O", 0.1647, 0.3594, 0.965], ["O", 0.6593, 0.8725, 0.9621], ["Ge", 0.0278, 0.2348, 0.8906], ["O", 0.5285, 0.7738, 0.6907], ["Mg", 0.3101, 0.4838, 0.6116], ["Ge", 0.3758, 0.7756, 0.6992], ["Ge", 0.7827, 0.126, 0.7286], ["O", 0.0604, 0.4376, 0.7647], ["Ge", 0.916, 0.9536, 0.7211], ["Mg", 0.3274, 0.9838, 0.9399], ["O", 0.3843, 0.611, 0.6452], ["Ge", 0.3091, 0.7954, 0.7622], ["O", 0.2424, 0.6636, 0.8701], ["Ge", 0.3171, 0.9587, 0.8458], ["O", 0.231, 0.6225, 0.6864], ["O", 0.295, 0.1565, 0.6837], ["O", 0.548, 0.1953, 0.6177], ["O", 0.7041, 0.1623, 0.755], ["Ge", 0.5046, 0.293, 0.8899], ["Ge", 0.1903, 0.0488, 0.8941], ["Mg", 0.7657, 0.4236, 0.8545], ["Ge", 0.2081, 0.0179, 0.6054], ["O", 0.6598, 0.706, 0.652], ["O", 0.873, 0.9203, 0.6874], ["Ge", 0.3332, 0.6869, 0.9315], ["O", 0.7866, 0.973, 0.7368], ["O", 0.9344, 0.8509, 0.6384], ["Ge", 0.8254, 0.78, 0.6664], ["Ge", 0.9706, 0.617, 0.6854], ["O", 0.1304, 0.9404, 0.922], ["Ge", 0.8765, 0.8399, 0.6059], ["O", 0.024, 0.5992, 0.6532], ["O", 0.1707, 0.3709, 0.875], ["O", 0.8698, 0.2186, 0.878], ["O", 0.4916, 0.4853, 0.9649], ["O", 0.8307, 0.2009, 0.5902], ["O", 0.3687, 0.132, 0.9065], ["Ge", 0.508, 0.3282, 0.6056], ["Mg", 0.4465, 0.8214, 0.6169], ["O", 0.1294, 0.4381, 0.6354], ["Ge", 0.4611, 0.4223, 0.8472], ["O", 0.4547, 0.9663, 0.862], ["O", 0.6037, 0.0059, 0.6426], ["Ge", 0.9836, 0.3492, 0.6109], ["O", 0.3695, 0.2919, 0.7328], ["O", 0.5046, 0.1522, 0.7229], ["O", 0.9899, 0.2493, 0.9238], ["O", 0.4673, 0.498, 0.6918], ["O", 0.0797, 0.1053, 0.7236], ["O", 0.1837, 0.861, 0.592], ["Ge", 0.247, 0.5221, 0.8563], ["Ge", 0.0961, 0.8324, 0.7307], ["Mg", 0.4263, 0.8286, 0.887], ["O", 0.3836, 0.1852, 0.9623], ["O", 0.411, 0.9352, 0.6862], ["O", 0.9641, 0.9305, 0.9629], ["O", 0.5082, 0.2415, 0.7766], ["O", 0.1819, 0.9507, 0.8667], ["O", 0.3661, 0.2719, 0.8678], ["Ge", 0.112, 0.2549, 0.7427], ["O", 0.7364, 0.8512, 0.5942], ["Ge", 0.6784, 0.1431, 0.6158], ["O", 0.4478, 0.444, 0.5924], ["Mg", 0.3893, 0.3545, 0.7738], ["O", 0.5027, 0.01, 0.9627], ["Ge", 0.0155, 0.8197, 0.9475], ["Mg", 0.0688, 0.469, 0.7265], ["Ge", 0.0668, 0.3972, 0.9443], ["O", 0.3586, 0.746, 0.733], ["O", 0.8654, 0.6537, 0.9659], ["O", 0.1419, 0.5092, 0.8281], ["O", 0.5551, 0.399, 0.9182], ["Ge", 0.8557, 0.509, 0.9456], ["O", 0.7187, 0.1067, 0.6963], ["O", 0.2875, 0.6814, 0.7877], ["Ge", 0.7589, 0.2284, 0.9024], ["O", 0.4333, 0.331, 0.6373], ["O", 0.9772, 0.4711, 0.9642], ["O", 0.0031, 0.5034, 0.5939], ["Ge", 0.522, 0.2419, 0.812], ["O", 0.6832, 0.3059, 0.8244], ["O", 0.2563, 0.0336, 0.6381], ["O", 0.4633, 0.372, 0.8141], ["O", 0.1237, 0.331, 0.5928], ["Ge", 0.5107, 0.3541, 0.9513], ["O", 0.9917, 0.5815, 0.8062]]}, "structure_after_r2scan": {"lattice_angstrom": [[9.567, 5.524, 0.0], [-9.567, 5.524, 0.0], [0.0, 0.0, 50.442]], "sites_fractional": [["Ga", 0.9997, 0.4958, 0.5566], ["Ga", 0.1699, 0.8342, 0.5553], ["Ga", 0.0011, 0.0016, 0.5548], ["Ga", 0.1627, 0.336, 0.5573], ["Ga", 0.3412, 0.6665, 0.5577], ["Ga", 0.3324, 0.167, 0.5519], ["Ga", 0.4966, 0.4949, 0.5562], ["Ga", 0.6693, 0.8311, 0.5576], ["Ga", 0.5095, 0.0023, 0.557], ["Ga", 0.6654, 0.3345, 0.5555], ["Ga", 0.8368, 0.6645, 0.5561], ["Ga", 0.8392, 0.1675, 0.5555], ["N", 0.1697, 0.6662, 0.545], ["N", 0.3392, 1.0, 0.5436], ["N", 0.164, 0.1684, 0.5432], ["N", 0.3331, 0.498, 0.5433], ["N", 0.5063, 0.8356, 0.5439], ["N", 0.4993, 0.3323, 0.5418], ["N", 0.6671, 0.6624, 0.5446], ["N", 0.8338, 0.997, 0.5433], ["N", 0.6713, 0.1694, 0.5439], ["N", 0.8348, 0.4997, 0.5436], ["N", 0.0026, 0.8344, 0.5431], ["N", 0.0005, 0.3351, 0.5421], ["Ga", 0.1674, 0.6658, 0.5055], ["Ga", 0.3348, 0.9993, 0.5046], ["Ga", 0.1653, 0.1678, 0.5044], ["Ga", 0.333, 0.4996, 0.5051], ["Ga", 0.501, 0.8335, 0.5053], ["Ga", 0.5007, 0.3344, 0.5039], ["Ga", 0.6664, 0.6662, 0.5054], ["Ga", 0.8328, 0.9993, 0.5048], ["Ga", 0.6673, 0.1669, 0.5051], ["Ga", 0.8338, 0.5, 0.5049], ["Ga", 0.0001, 0.8334, 0.5045], ["Ga", 0.0004, 0.3338, 0.5044], ["N", 0.0, 0.5, 0.4921], ["N", 0.1667, 0.8333, 0.4921], ["N", 0.0, 0.0, 0.4921], ["N", 0.1667, 0.3333, 0.4921], ["N", 0.3333, 0.6667, 0.4921], ["N", 0.3333, 0.1667, 0.4921], ["N", 0.5, 0.5, 0.4921], ["N", 0.6667, 0.8333, 0.4921], ["N", 0.5, 0.0, 0.4921], ["N", 0.6667, 0.3333, 0.4921], ["N", 0.8333, 0.6667, 0.4921], ["N", 0.8333, 0.1667, 0.4921], ["Ga", 0.0, 0.5, 0.4533], ["Ga", 0.1667, 0.8333, 0.4533], ["Ga", 0.0, 0.0, 0.4533], ["Ga", 0.1667, 0.3333, 0.4533], ["Ga", 0.3333, 0.6667, 0.4533], ["Ga", 0.3333, 0.1667, 0.4533], ["Ga", 0.5, 0.5, 0.4533], ["Ga", 0.6667, 0.8333, 0.4533], ["Ga", 0.5, 0.0, 0.4533], ["Ga", 0.6667, 0.3333, 0.4533], ["Ga", 0.8333, 0.6667, 0.4533], ["Ga", 0.8333, 0.1667, 0.4533], ["N", 0.1667, 0.6667, 0.4406], ["N", 0.3333, 1.0, 0.4406], ["N", 0.1667, 0.1667, 0.4406], ["N", 0.3333, 0.5, 0.4406], ["N", 0.5, 0.8333, 0.4406], ["N", 0.5, 0.3333, 0.4406], ["N", 0.6667, 0.6667, 0.4406], ["N", 0.8333, 1.0, 0.4406], ["N", 0.6667, 0.1667, 0.4406], ["N", 0.8333, 0.5, 0.4406], ["N", 0.0, 0.8333, 0.4406], ["N", 1.0, 0.3333, 0.4406], ["Ga", 0.1667, 0.6667, 0.4018], ["Ga", 0.3333, 1.0, 0.4018], ["Ga", 0.1667, 0.1667, 0.4018], ["Ga", 0.3333, 0.5, 0.4018], ["Ga", 0.5, 0.8333, 0.4018], ["Ga", 0.5, 0.3333, 0.4018], ["Ga", 0.6667, 0.6667, 0.4018], ["Ga", 0.8333, 1.0, 0.4018], ["Ga", 0.6667, 0.1667, 0.4018], ["Ga", 0.8333, 0.5, 0.4018], ["Ga", 0.0, 0.8333, 0.4018], ["Ga", 1.0, 0.3333, 0.4018], ["N", 0.0, 0.5, 0.3891], ["N", 0.1667, 0.8333, 0.3891], ["N", 0.0, 0.0, 0.3891], ["N", 0.1667, 0.3333, 0.3891], ["N", 0.3333, 0.6667, 0.3891], ["N", 0.3333, 0.1667, 0.3891], ["N", 0.5, 0.5, 0.3891], ["N", 0.6667, 0.8333, 0.3891], ["N", 0.5, 0.0, 0.3891], ["N", 0.6667, 0.3333, 0.3891], ["N", 0.8333, 0.6667, 0.3891], ["N", 0.8333, 0.1667, 0.3891], ["Ga", 0.0, 0.5, 0.3503], ["Ga", 0.1667, 0.8333, 0.3503], ["Ga", 0.0, 0.0, 0.3503], ["Ga", 0.1667, 0.3333, 0.3503], ["Ga", 0.3333, 0.6667, 0.3503], ["Ga", 0.3333, 0.1667, 0.3503], ["Ga", 0.5, 0.5, 0.3503], ["Ga", 0.6667, 0.8333, 0.3503], ["Ga", 0.5, 0.0, 0.3503], ["Ga", 0.6667, 0.3333, 0.3503], ["Ga", 0.8333, 0.6667, 0.3503], ["Ga", 0.8333, 0.1667, 0.3503], ["N", 0.1667, 0.6667, 0.3376], ["N", 0.3333, 1.0, 0.3376], ["N", 0.1667, 0.1667, 0.3376], ["N", 0.3333, 0.5, 0.3376], ["N", 0.5, 0.8333, 0.3376], ["N", 0.5, 0.3333, 0.3376], ["N", 0.6667, 0.6667, 0.3376], ["N", 0.8333, 1.0, 0.3376], ["N", 0.6667, 0.1667, 0.3376], ["N", 0.8333, 0.5, 0.3376], ["N", 0.0, 0.8333, 0.3376], ["N", 1.0, 0.3333, 0.3376], ["H", 0.3333, 1.0, 0.3174], ["H", 0.1667, 0.1667, 0.3174], ["H", 0.3333, 0.5, 0.3174], ["H", 0.5, 0.8333, 0.3174], ["H", 0.6667, 0.6667, 0.3174], ["H", 0.6667, 0.1667, 0.3174], ["H", 0.8333, 0.5, 0.3174], ["H", 0.0, 0.8333, 0.3174], ["H", 1.0, 0.3333, 0.3174], ["Ga", 0.9989, 0.4988, 0.0021], ["Ga", 0.1638, 0.8322, 0.0014], ["Ga", 0.9943, 0.9912, 0.998], ["Ga", 0.1656, 0.3355, 0.0003], ["Ga", 0.3338, 0.668, 0.0002], ["Ga", 0.3356, 0.1687, 0.9992], ["Ga", 0.4976, 0.5025, 0.0008], ["Ga", 0.6662, 0.8404, 0.9974], ["Ga", 0.4949, 0.9995, 0.0002], ["Ga", 0.6678, 0.3355, 0.0011], ["Ga", 0.8323, 0.6668, 0.0023], ["Ga", 0.8314, 0.1673, 0.0008], ["N", 0.165, 0.6657, 0.013], ["N", 0.3311, 0.0014, 0.0127], ["N", 0.1647, 0.1642, 0.0105], ["N", 0.3319, 0.5011, 0.0134], ["N", 0.4993, 0.8353, 0.0127], ["N", 0.5007, 0.3349, 0.013], ["N", 0.6659, 0.6724, 0.0116], ["N", 0.8344, 0.0012, 0.0122], ["N", 0.6626, 0.1673, 0.013], ["N", 0.8326, 0.4987, 0.0138], ["N", 0.9986, 0.8318, 0.0142], ["N", 0.9978, 0.3324, 0.0135], ["Ga", 0.1669, 0.6668, 0.0516], ["Ga", 0.3336, 0.0006, 0.0514], ["Ga", 0.166, 0.1656, 0.0504], ["Ga", 0.333, 0.5003, 0.0516], ["Ga", 0.5005, 0.8337, 0.0511], ["Ga", 0.4999, 0.3332, 0.0515], ["Ga", 0.6663, 0.6684, 0.0509], ["Ga", 0.8335, 0.9995, 0.0508], ["Ga", 0.6659, 0.1666, 0.0515], ["Ga", 0.8331, 0.4996, 0.0522], ["Ga", 0.0002, 0.8339, 0.052], ["Ga", 0.9996, 0.3327, 0.0518], ["N", 0.0, 0.5, 0.0642], ["N", 0.1667, 0.8333, 0.0642], ["N", 0.0, 0.0, 0.0642], ["N", 0.1667, 0.3333, 0.0642], ["N", 0.3333, 0.6667, 0.0642], ["N", 0.3333, 0.1667, 0.0642], ["N", 0.5, 0.5, 0.0642], ["N", 0.6667, 0.8333, 0.0642], ["N", 0.5, 0.0, 0.0642], ["N", 0.6667, 0.3333, 0.0642], ["N", 0.8333, 0.6667, 0.0642], ["N", 0.8333, 0.1667, 0.0642], ["Ga", 0.0, 0.5, 0.103], ["Ga", 0.1667, 0.8333, 0.103], ["Ga", 0.0, 0.0, 0.103], ["Ga", 0.1667, 0.3333, 0.103], ["Ga", 0.3333, 0.6667, 0.103], ["Ga", 0.3333, 0.1667, 0.103], ["Ga", 0.5, 0.5, 0.103], ["Ga", 0.6667, 0.8333, 0.103], ["Ga", 0.5, 0.0, 0.103], ["Ga", 0.6667, 0.3333, 0.103], ["Ga", 0.8333, 0.6667, 0.103], ["Ga", 0.8333, 0.1667, 0.103], ["N", 0.1667, 0.6667, 0.1157], ["N", 0.3333, 1.0, 0.1157], ["N", 0.1667, 0.1667, 0.1157], ["N", 0.3333, 0.5, 0.1157], ["N", 0.5, 0.8333, 0.1157], ["N", 0.5, 0.3333, 0.1157], ["N", 0.6667, 0.6667, 0.1157], ["N", 0.8333, 1.0, 0.1157], ["N", 0.6667, 0.1667, 0.1157], ["N", 0.8333, 0.5, 0.1157], ["N", 0.0, 0.8333, 0.1157], ["N", 1.0, 0.3333, 0.1157], ["Ga", 0.1667, 0.6667, 0.1545], ["Ga", 0.3333, 1.0, 0.1545], ["Ga", 0.1667, 0.1667, 0.1545], ["Ga", 0.3333, 0.5, 0.1545], ["Ga", 0.5, 0.8333, 0.1545], ["Ga", 0.5, 0.3333, 0.1545], ["Ga", 0.6667, 0.6667, 0.1545], ["Ga", 0.8333, 1.0, 0.1545], ["Ga", 0.6667, 0.1667, 0.1545], ["Ga", 0.8333, 0.5, 0.1545], ["Ga", 0.0, 0.8333, 0.1545], ["Ga", 1.0, 0.3333, 0.1545], ["N", 0.0, 0.5, 0.1672], ["N", 0.1667, 0.8333, 0.1672], ["N", 0.0, 0.0, 0.1672], ["N", 0.1667, 0.3333, 0.1672], ["N", 0.3333, 0.6667, 0.1672], ["N", 0.3333, 0.1667, 0.1672], ["N", 0.5, 0.5, 0.1672], ["N", 0.6667, 0.8333, 0.1672], ["N", 0.5, 0.0, 0.1672], ["N", 0.6667, 0.3333, 0.1672], ["N", 0.8333, 0.6667, 0.1672], ["N", 0.8333, 0.1667, 0.1672], ["Ga", 0.0, 0.5, 0.206], ["Ga", 0.1667, 0.8333, 0.206], ["Ga", 0.0, 0.0, 0.206], ["Ga", 0.1667, 0.3333, 0.206], ["Ga", 0.3333, 0.6667, 0.206], ["Ga", 0.3333, 0.1667, 0.206], ["Ga", 0.5, 0.5, 0.206], ["Ga", 0.6667, 0.8333, 0.206], ["Ga", 0.5, 0.0, 0.206], ["Ga", 0.6667, 0.3333, 0.206], ["Ga", 0.8333, 0.6667, 0.206], ["Ga", 0.8333, 0.1667, 0.206], ["N", 0.1667, 0.6667, 0.2186], ["N", 0.3333, 1.0, 0.2186], ["N", 0.1667, 0.1667, 0.2186], ["N", 0.3333, 0.5, 0.2186], ["N", 0.5, 0.8333, 0.2186], ["N", 0.5, 0.3333, 0.2186], ["N", 0.6667, 0.6667, 0.2186], ["N", 0.8333, 1.0, 0.2186], ["N", 0.6667, 0.1667, 0.2186], ["N", 0.8333, 0.5, 0.2186], ["N", 0.0, 0.8333, 0.2186], ["N", 1.0, 0.3333, 0.2186], ["H", 0.3333, 1.0, 0.2389], ["H", 0.1667, 0.1667, 0.2389], ["H", 0.3333, 0.5, 0.2389], ["H", 0.5, 0.8333, 0.2389], ["H", 0.6667, 0.6667, 0.2389], ["H", 0.6667, 0.1667, 0.2389], ["H", 0.8333, 0.5, 0.2389], ["H", 0.0, 0.8333, 0.2389], ["H", 1.0, 0.3333, 0.2389], ["O", 0.7843, 0.2545, 0.6274], ["O", 0.636, 0.2649, 0.8816], ["Ge", 0.6588, 0.026, 0.9516], ["Ge", 0.3301, 0.4209, 0.7263], ["O", 0.1867, 0.8018, 0.8276], ["O", 0.8852, 0.4518, 0.7062], ["O", 0.7673, 0.5831, 0.6759], ["O", 0.8726, 0.6859, 0.5931], ["Ge", 0.3683, 0.1651, 0.655], ["O", 0.9577, 0.6647, 0.925], ["O", 0.5887, 0.4563, 0.8642], ["Mg", 0.0894, 0.6577, 0.8988], ["O", 0.288, 0.8141, 0.9175], ["O", 0.0176, 0.9823, 0.594], ["O", 0.6292, 0.327, 0.591], ["O", 0.0386, 0.7471, 0.694], ["O", 0.0503, 0.0932, 0.8884], ["O", 0.4009, 0.4907, 0.756], ["O", 0.9454, 0.5781, 0.8654], ["O", 0.8809, 0.7759, 0.7361], ["Ge", 0.0577, 0.64, 0.8384], ["O", 0.6771, 0.3785, 0.9626], ["Ge", 0.5296, 0.0315, 0.6774], ["O", 0.8369, 0.392, 0.919], ["Ge", 0.2934, 0.1116, 0.7149], ["O", 0.0805, 0.6903, 0.7486], ["O", 0.5134, 0.1789, 0.6733], ["O", 0.3877, 0.6716, 0.592], ["O", 0.6505, 0.068, 0.9178], ["O", 0.2181, 0.7021, 0.6301], ["O", 0.3194, 0.6695, 0.9649], ["O", 0.8043, 0.1722, 0.9651], ["Mg", 0.0302, 0.6573, 0.6144], ["Ge", 0.4684, 0.0858, 0.7574], ["O", 0.1511, 0.5363, 0.9222], ["O", 0.1632, 0.8476, 0.9652], ["O", 0.4513, 0.703, 0.9097], ["O", 0.3838, 0.5407, 0.8454], ["O", 0.1167, 0.2095, 0.773], ["O", 0.348, 0.0861, 0.8238], ["O", 0.8894, 0.2067, 0.7344], ["O", 0.5374, 0.9945, 0.5936], ["O", 0.1849, 0.9557, 0.7317], ["O", 0.1462, 0.3664, 0.7242], ["Ge", 0.4487, 0.5895, 0.6709], ["Ge", 0.0574, 0.5175, 0.7927], ["O", 0.3494, 0.9281, 0.7725], ["O", 0.3106, 0.1632, 0.5892], ["Ge", 0.1493, 0.5552, 0.6511], ["O", 0.1581, 0.3552, 0.9648], ["O", 0.6552, 0.8742, 0.9618], ["Ge", 0.0135, 0.2286, 0.8904], ["O", 0.4773, 0.7415, 0.6874], ["Mg", 0.3251, 0.4897, 0.6099], ["Ge", 0.328, 0.7428, 0.6983], ["Ge", 0.7171, 0.0701, 0.7319], ["O", 0.9837, 0.3961, 0.7695], ["Ge", 0.8497, 0.9004, 0.721], ["Mg", 0.3211, 0.9841, 0.9398], ["O", 0.3206, 0.5461, 0.6469], ["Ge", 0.2558, 0.7597, 0.7599], ["O", 0.2251, 0.6598, 0.8701], ["Ge", 0.3012, 0.9502, 0.8463], ["O", 0.1821, 0.5907, 0.6863], ["O", 0.2624, 0.1443, 0.6832], ["O", 0.4745, 0.1532, 0.6239], ["O", 0.6305, 0.0962, 0.758], ["Ge", 0.4903, 0.2918, 0.8894], ["Ge", 0.1788, 0.0457, 0.8943], ["Mg", 0.7476, 0.428, 0.8533], ["Ge", 0.1863, 0.0064, 0.6058], ["O", 0.5985, 0.6534, 0.6512], ["O", 0.7957, 0.858, 0.6882], ["Ge", 0.3251, 0.685, 0.9314], ["O", 0.7228, 0.9171, 0.7385], ["O", 0.8844, 0.823, 0.6392], ["Ge", 0.7659, 0.7303, 0.6651], ["Ge", 0.9177, 0.5725, 0.6828], ["O", 0.1227, 0.9428, 0.9229], ["Ge", 0.8535, 0.825, 0.6057], ["O", 0.9824, 0.5662, 0.6513], ["O", 0.1538, 0.3646, 0.8742], ["O", 0.8566, 0.2147, 0.878], ["O", 0.4875, 0.485, 0.9649], ["O", 0.8776, 0.1683, 0.5903], ["O", 0.3584, 0.1297, 0.9062], ["Ge", 0.4773, 0.3064, 0.6068], ["Mg", 0.4122, 0.815, 0.6173], ["O", 0.0582, 0.3798, 0.6393], ["Ge", 0.4334, 0.4138, 0.847], ["O", 0.4424, 0.9589, 0.8613], ["O", 0.5549, 0.9821, 0.6446], ["Ge", 0.9633, 0.3242, 0.6091], ["O", 0.3002, 0.2473, 0.7338], ["O", 0.4521, 0.1204, 0.7245], ["O", 0.9821, 0.2478, 0.9236], ["O", 0.4132, 0.4637, 0.6952], ["O", 0.0094, 0.0586, 0.7213], ["O", 0.1752, 0.8534, 0.5927], ["Ge", 0.2224, 0.516, 0.8558], ["Ge", 0.0404, 0.7909, 0.727], ["Mg", 0.4143, 0.822, 0.8864], ["O", 0.3793, 0.185, 0.9622], ["O", 0.3571, 0.9033, 0.6863], ["O", 0.9548, 0.927, 0.9636], ["O", 0.4633, 0.2162, 0.777], ["O", 0.1682, 0.9367, 0.8685], ["O", 0.3447, 0.2678, 0.8688], ["Ge", 0.0479, 0.2017, 0.7426], ["O", 0.7153, 0.8353, 0.5933], ["Ge", 0.6193, 0.1234, 0.6194], ["O", 0.4632, 0.4478, 0.592], ["Mg", 0.3246, 0.3103, 0.7752], ["O", 0.4973, 0.0099, 0.963], ["Ge", 0.0089, 0.8192, 0.9479], ["Mg", 0.9899, 0.4185, 0.7312], ["Ge", 0.0609, 0.3951, 0.9442], ["O", 0.3419, 0.7403, 0.7326], ["O", 0.863, 0.6519, 0.9666], ["O", 0.1071, 0.5, 0.8293], ["O", 0.545, 0.3971, 0.918], ["Ge", 0.85, 0.5084, 0.9456], ["O", 0.6634, 0.0613, 0.699], ["O", 0.2321, 0.6463, 0.7856], ["Ge", 0.7473, 0.2305, 0.9019], ["O", 0.4071, 0.3235, 0.638], ["O", 0.9706, 0.4684, 0.9641], ["O", 0.9779, 0.4807, 0.5932], ["Ge", 0.4947, 0.2348, 0.812], ["O", 0.6587, 0.3073, 0.8234], ["O", 0.2118, 0.0224, 0.6392], ["O", 0.4254, 0.3558, 0.8141], ["O", 0.1462, 0.3609, 0.5926], ["Ge", 0.5057, 0.3538, 0.9511], ["O", 0.9557, 0.5784, 0.8089]]}, "definitions": "The barrier for holes is the channel's valence edge less the insulator's, and that for electrons is the insulator's conduction edge less the channel's. By our own rule, the glass's valence edge passes over one filled level for every 20 anions, which in oxides usually puts it 0.2 to 0.7 eV under the highest, and with nitrogen can put it further. Its conduction edge passes over up to as many empty levels that are spread over fewer than ten atoms.", "run_times": ["r²SCAN and HSE06 on the channel's crystal (4 atoms): 11 s on 16 vCPUs (Intel Xeon).", "melt, quench and vibrations of the glass with PET-MAD, 6 runs (112 atoms): 919 to 2,977 s each on 4 vCPUs (AMD EPYC, Intel Xeon).", "r²SCAN relaxation of the glass in the DFT code, 6 runs (112 atoms): 230 to 579 s each on 16 vCPUs (AMD EPYC, Intel Xeon).", "levels of the glass in the DFT code, once with HSE06 and twice with dielectric-dependent PBE0, 6 runs (112 atoms): 541 to 1,096 s each on 16 vCPUs (Intel Xeon).", "melt and quench of the insulator on the channel with PET-MAD, 10 runs (303 atoms): 1,066 to 5,552 s each on 16 vCPUs (AMD EPYC, Intel Xeon).", "r²SCAN relaxation of the stack in the DFT code, 10 runs (393 atoms): 546 to 1,120 s each on 16 vCPUs (Intel Xeon)."]}